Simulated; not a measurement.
{"formula": "Y3PdZn3Si2", "space_group": "P-62m", "property": "orbital make-up of the electronic states", "method": {"name": "r²SCAN, with Löwdin's projections of the states", "program": "our DFT code", "known_error": "In our tests on 61 crystals, our DFT code and VASP agreed within 0.05 eV on a centre and 1 point on a share nine times in ten, but another choice of orbitals often changes a share by 10 to 60% of itself, and typically moves a centre by 0.1 eV, or by 0.3 for an early metal's d and 0.7 for a metal's p."}, "notes": ["Our DFT code projects the states on free atoms' orbitals, made orthogonal by Löwdin's method, and our own script averages over energy, so counts and shares are approximate.", "A shell's centre is the mean energy of the middle 80% of its filled states, over all its element's atoms, and its marks are the means around their 10% and 90% points. Its count includes its share of the bonds, so a formally empty shell has one too.", "In our tests against measurement (in arXiv:1505.05245 and arXiv:2007.11150), r²SCAN put the d states of Zn and Cd 1.6 to 3.2 eV too high.", "Energies are from the Fermi level, and states are counted down to −12 eV, or −17 for Y 4d, Zn 3d and Si 3p. A shell may have gaps between its marks, so its centre is a mean and needn't be a level. Weight in a distant band can pull a mark far out, and the centre too.", "Densities of states are of both spins, and are converged to about 5%, except beside narrow peaks and in dips. Those at the Fermi level are averaged over about 0.1 eV, so beside a steep edge they take in its tail.", "The rest of the states lies in shells that aren't named, such as most elements' outer s, or in no orbital, as between the atoms. Most metals' empty p shells aren't projected on, so their neighbours' counts and shares take in part of that weight.", "The d shell of Y is wide enough to take in part of the neighbours' states, so its weight in the filled states and at the Fermi level can be too high."], "structure": {"cell": {"a": 6.874, "c": 4.22}, "sites": [["Y", "3f", 0.4151, 0, 0], ["Pd", "1a", 0, 0, 0], ["Zn", "3g", 0.7587, 0, 0.5], ["Si", "2d", "1/3", "2/3", 0.5]], "relaxed_in": "r²SCAN", "starting_structure": "a guess, made by putting other elements into another crystal's structure, and relaxing or resizing it with learned potentials"}, "values": {"filled_shells": {"Y 4d": {"electrons_per_atom": 2.3, "centre_eV": -2.37, "lower_mark_eV": -6.7, "upper_mark_eV": -0.3}, "Pd 4d": {"electrons_per_atom": 9.4, "centre_eV": -3.26, "lower_mark_eV": -4.4, "upper_mark_eV": -2.4}, "Zn 3d": {"electrons_per_atom": 10.0, "centre_eV": -7.27, "lower_mark_eV": -7.5, "upper_mark_eV": -7.0}, "Si 3p": {"electrons_per_atom": 3.5, "centre_eV": -2.5, "lower_mark_eV": -5.3, "upper_mark_eV": -1.1}}, "states_at_the_fermi_level_per_eV_per_atom": 0.42, "mean_states_per_eV_per_atom_in_ranges_from_the_fermi_level": {"−1.5 to 0 eV": 0.44, "−0.3 to 0 eV": 0.45, "0 to 0.3 eV": 0.35, "0 to 1.5 eV": 0.35}, "shares_at_the_fermi_level_percent": {"Y 4d": 58, "Si 3p": 10, "Pd 4d": 3, "Zn 3d": 1, "the rest": 28}, "states_at_the_fermi_level_per_eV_per_atom_of_its_element": {"Y 4d": 0.74, "Pd 4d": 0.13, "Zn 3d": 0.011, "Si 3p": 0.18}}, "ground_state": {"method": "r²SCAN", "program": "our DFT code", "energy_above_hull_meV_per_atom": 0, "magnetic_order": "none"}, "notes_on_the_results": {"notes": ["Within 1.5 eV of the Fermi level the density of states, per eV and atom and averaged over about 0.1 eV, is highest (0.69) at the lower end of that range. Within 1.5 eV of the Fermi level it is lowest (0.27) at +0.70 eV."]}, "run_times": {"this_property": ["Our DFT code, r²SCAN single point with density of states (9 atoms, 324 k-points, 1,936-point k-mesh for the density of states): 21 s on 16 vCPUs (AMD EPYC)."]}}